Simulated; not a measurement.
{"material": "amorphous SiO₂/largely crystalline HfO₂ with an oxide layer of 50% Mo and 50% Ti", "family": "dipole layers between amorphous silica and largely crystalline hafnia", "design": {"dopant": "Mo", "codopant": "Ti", "share": 50}, "added_cations_1e14_per_cm2": {"Mo": 3.63, "Ti": 3.63}, "method": "Learned potentials made this structure. NEP89 quenched the two films, and PET-MAD relaxed them, and then, with every mass set to 25 u, melted the middle of the stack at 5000 K, held it at 3200 K for 4.5 ps, cooled it to 1400 K in 9 ps and then to 100 K, and relaxed it. r²SCAN at 500 eV (PAW, Γ point, dipole correction) then relaxed it for up to 12 steps, towards 0.12 eV/Å. Atoms tagged 0 stayed where the potentials put them, and those tagged 2 moved as one body. The undoped stacks' and crystalline oxides' values were calculated beforehand in the DFT code, with the same PAW files. A threshold shift is the vacuum step of a blank, which is the same stack with a layer of HfO₂, less this stack's.", "check_against_measurements": "This method missed its check: for six elements, differences between mean shifts were 0.32 V off, where 0.25 was allowed and predicting no change gives 0.44. That supports a large change's direction, and not its size. The other quantities are unchecked. No measured shift was compared for Mo. Measured with Ti alone, in other stacks: about +0.25 V for 1 nm of its oxide (Maeng et al., Applied Physics Letters 96, 082905, 2010).", "limits": "There is no silicon channel, gate metal or fixed charge, and the layer was put at the interface by hand. The potentials have no explicit long-range electrostatics. PET-MAD's energies favour large dipoles more than r²SCAN's do, so it probably exaggerates differences between layers. The slab's free faces can set its gap. The melt's height is fixed by an assumed volume for each oxide, which the added thickness mostly repeats.", "note": "This is one small glass. Its step scatters from glass to glass by 0.6 to 1.2 V, depending on the layer, so only the mean of many is a prediction. A state's shares are as the DFT code divides it among the atoms, and another division would give other shares.", "zero_of_the_shifts": "The blank only adds HfO₂ to HfO₂, which should shift nothing, yet its vacuum step lies 0.26 ± 0.05 V from that of the stack with no layer, for an unknown cause. So the zero of these shifts is unsure by about that much, and those from the blank were mostly more negative than the measured ones.", "threshold_shift_of_all_cells_V": {"mean": -0.268, "standard_error": 0.067, "cells": 127, "mean_from_the_stack_with_no_layer": -0.002}, "r2SCAN": {"vacuum_step_hafnia_less_silica_eV": -1.011, "slab_gap_eV": 2.222, "highest_filled_state_shares": {"Si": 0.0, "O": 0.96, "Hf": 0.04, "Mo": 0.0, "Ti": 0.0}, "lowest_empty_state_shares": {"Si": 0.01, "O": 0.33, "Hf": 0.02, "Mo": 0.5, "Ti": 0.14}, "threshold_shift_V": -0.605, "largest_force_left_eV_per_angstrom": 0.085, "dopants": {"Mo": {"effective_coordination_number": 3.89, "oxygen_bond_angstrom": 1.791, "share_of_its_oxygens_on_Si": 0.16, "share_of_its_oxygens_on_Hf": 0.53}, "Ti": {"effective_coordination_number": 4.58, "oxygen_bond_angstrom": 1.892, "share_of_its_oxygens_on_Si": 0.21, "share_of_its_oxygens_on_Hf": 0.68}}, "Si_O_Si_bridges": 44, "oxygens_on_one_Si": 8, "O_O_bonds": 0}, "structure_from_the_learned_potentials": {"cell_angstrom": [10.5, 10.5, 30.0], "elements": "Si O Si O O O O O O Si O O O O Si Si O Si O Si O O O O Si O Si Si O O Si O O Si Si Si O O O Si O Si O O O Si Si Si Si O O O O O O O O O O O Si Si O O Si O O Si O O O O Hf O O O O O O O O O O O Hf Hf Hf O Hf O O O O O Hf Hf O O Hf O Hf O O O Hf O O O O Hf Hf O O Hf O O O O Hf Hf O O Hf Hf O O Hf O O Hf O O O Hf Hf O O O Hf O Hf O Hf O O O O O O O Mo O O Ti O O O Mo Ti Ti Mo O Ti O O O O O O Mo O O", "tags": "1110101011001010111000011000011000001001101011011110011011100010000111001111212221121112122211122121222212112221222121112112111221111221122122221111111111111111111111111111", "positions_angstrom": [[6.238, 9.778, 10.879], [10.274, 0.849, 10.387], [2.32, 8.533, 11.858], [9.895, 1.526, 6.322], [6.581, 2.263, 12.16], [2.95, 8.216, 5.599], [6.197, 8.286, 14.716], [3.954, 6.67, 9.024], [9.258, 2.618, 12.058], [0.099, 1.801, 11.725], [7.539, 0.433, 5.553], [5.524, 9.154, 5.524], [1.327, 7.235, 11.874], [8.316, 4.594, 7.965], [7.284, 8.531, 13.48], [4.426, 3.384, 8.847], [4.138, 1.961, 12.807], [7.228, 4.553, 9.148], [1.378, 2.47, 10.874], [0.412, 2.685, 6.864], [1.203, 8.597, 7.511], [1.874, 0.763, 8.489], [1.94, 2.366, 6.448], [7.28, 5.895, 10.112], [8.062, 6.006, 11.568], [10.326, 4.081, 6.299], [7.068, 9.426, 5.994], [8.041, 10.284, 8.594], [0.317, 2.795, 8.493], [5.666, 8.514, 10.046], [3.738, 2.022, 14.356], [9.375, 7.399, 7.545], [2.1, 6.208, 7.094], [9.219, 7.242, 5.927], [4.06, 9.236, 6.254], [2.875, 1.327, 7.299], [0.54, 1.33, 13.208], [3.12, 4.274, 8.519], [8.546, 5.795, 5.602], [7.816, 3.19, 11.695], [6.517, 9.497, 12.433], [1.636, 7.568, 6.321], [7.692, 7.24, 12.553], [5.764, 4.244, 8.494], [7.666, 3.322, 10.093], [5.114, 1.948, 11.533], [8.265, 1.59, 6.43], [4.267, 8.223, 9.302], [0.441, 6.716, 10.61], [4.571, 2.989, 10.421], [7.622, 10.174, 10.133], [0.289, 7.352, 5.394], [3.415, 0.221, 6.255], [6.286, 4.723, 15.487], [3.198, 8.566, 10.502], [9.588, 9.929, 8.258], [7.688, 4.656, 12.377], [5.164, 0.49, 10.821], [9.653, 5.964, 11.201], [7.849, 1.303, 8.009], [10.303, 8.498, 8.308], [2.657, 5.803, 8.568], [1.414, 5.893, 9.621], [7.112, 9.356, 7.626], [8.732, 4.411, 6.421], [4.313, 8.902, 7.805], [8.168, 8.371, 5.393], [0.902, 1.66, 9.491], [2.729, 8.451, 13.484], [10.458, 8.055, 9.839], [4.19, 2.051, 7.945], [7.878, 3.098, 5.928], [7.553, 9.998, 19.157], [1.659, 2.596, 18.612], [0.778, 5.862, 20.936], [2.443, 5.98, 15.131], [0.748, 4.174, 24.606], [4.889, 7.056, 16.77], [4.25, 4.174, 24.606], [0.749, 9.423, 24.607], [9.501, 1.765, 22.597], [4.222, 0.516, 20.987], [4.087, 2.938, 20.262], [7.75, 9.422, 24.606], [9.356, 9.721, 15.995], [2.993, 6.324, 17.232], [6.04, 7.04, 20.361], [4.251, 9.422, 24.606], [2.664, 6.986, 20.489], [6.0, 9.74, 22.787], [5.998, 1.767, 22.597], [9.501, 9.739, 22.786], [2.032, 8.071, 16.466], [0.776, 8.27, 19.978], [0.828, 4.335, 19.208], [2.499, 8.272, 24.177], [4.246, 6.982, 24.544], [8.73, 4.808, 16.885], [9.501, 3.023, 24.179], [3.979, 4.47, 17.003], [4.25, 5.608, 23.076], [7.752, 4.173, 24.607], [7.752, 6.981, 24.547], [4.251, 1.733, 24.553], [9.621, 7.18, 20.516], [2.5, 4.492, 22.788], [4.345, 5.94, 20.963], [0.652, 0.64, 20.937], [9.501, 4.487, 22.784], [6.0, 3.022, 24.18], [9.501, 8.272, 24.178], [7.859, 5.839, 20.897], [0.75, 6.981, 24.55], [4.251, 0.36, 23.081], [2.494, 7.018, 22.593], [3.073, 7.972, 18.655], [0.751, 1.732, 24.552], [9.235, 0.639, 18.834], [7.832, 4.572, 19.034], [1.368, 9.125, 18.229], [2.502, 1.77, 22.598], [0.616, 0.132, 17.084], [9.521, 1.864, 20.506], [2.5, 3.024, 24.181], [0.703, 3.179, 20.84], [7.988, 8.347, 20.219], [2.367, 1.774, 20.344], [6.001, 4.49, 22.788], [6.001, 7.016, 22.595], [5.771, 2.047, 20.524], [7.552, 3.114, 20.39], [1.036, 5.226, 17.018], [2.488, 5.554, 19.044], [7.751, 0.358, 23.079], [0.75, 5.609, 23.077], [7.776, 0.577, 20.951], [7.855, 7.181, 16.505], [7.75, 1.731, 24.549], [0.752, 0.36, 23.08], [9.578, 5.94, 18.863], [7.752, 5.607, 23.077], [9.503, 7.015, 22.595], [6.0, 8.273, 24.176], [2.501, 9.744, 22.789], [0.302, 4.511, 14.044], [4.313, 8.431, 20.784], [8.488, 9.236, 14.256], [5.864, 8.569, 18.784], [2.675, 0.017, 19.058], [4.747, 9.743, 16.605], [5.47, 3.658, 16.484], [9.021, 1.189, 16.183], [9.595, 3.176, 18.74], [1.561, 7.608, 14.787], [7.511, 9.586, 17.055], [4.98, 2.196, 15.421], [6.516, 3.253, 17.882], [9.385, 6.437, 16.778], [1.58, 10.44, 13.696], [10.198, 1.712, 17.397], [5.891, 8.514, 16.545], [10.286, 6.82, 15.24], [4.338, 9.729, 19.526], [6.298, 5.788, 18.868], [0.623, 2.836, 16.116], [10.025, 8.287, 17.481], [2.833, 3.363, 14.569], [2.906, 0.696, 14.691], [1.677, 10.002, 11.906], [1.363, 4.225, 15.304], [5.816, 0.564, 19.114], [0.545, 9.312, 14.699]]}, "structure_after_r2SCAN": {"cell_angstrom": [10.5, 10.5, 30.0], "elements": "Si O Si O O O O O O Si O O O O Si Si O Si O Si O O O O Si O Si Si O O Si O O Si Si Si O O O Si O Si O O O Si Si Si Si O O O O O O O O O O O Si Si O O Si O O Si O O O O Hf O O O O O O O O O O O Hf Hf Hf O Hf O O O O O Hf Hf O O Hf O Hf O O O Hf O O O O Hf Hf O O Hf O O O O Hf Hf O O Hf Hf O O Hf O O Hf O O O Hf Hf O O O Hf O Hf O Hf O O O O O O O Mo O O Ti O O O Mo Ti Ti Mo O Ti O O O O O O Mo O O", "tags": "1110101011001010111000011000011000001001101011011110011011100010000111001111212221121112122211122121222212112221222121112112111221111221122122221111111111111111111111111111", "positions_angstrom": [[6.272, 9.742, 10.802], [10.283, 0.824, 10.375], [2.38, 8.536, 11.778], [9.895, 1.526, 6.322], [6.54, 2.268, 12.13], [2.95, 8.216, 5.599], [6.303, 8.204, 14.556], [3.954, 6.67, 9.024], [9.219, 2.536, 12.064], [0.087, 1.769, 11.719], [7.539, 0.433, 5.553], [5.524, 9.154, 5.524], [1.342, 7.256, 11.86], [8.316, 4.594, 7.965], [7.334, 8.53, 13.322], [4.426, 3.384, 8.847], [4.142, 1.595, 12.65], [7.23, 4.525, 9.135], [1.352, 2.474, 10.88], [0.412, 2.685, 6.864], [1.203, 8.597, 7.511], [1.874, 0.763, 8.489], [1.94, 2.366, 6.448], [7.283, 5.869, 10.072], [8.085, 5.975, 11.5], [10.326, 4.081, 6.299], [7.068, 9.426, 5.994], [8.041, 10.284, 8.594], [0.317, 2.795, 8.493], [5.7, 8.454, 10.015], [3.851, 1.808, 14.209], [9.375, 7.399, 7.545], [2.1, 6.208, 7.094], [9.219, 7.242, 5.927], [4.06, 9.236, 6.254], [2.875, 1.327, 7.299], [0.542, 1.259, 13.185], [3.12, 4.274, 8.519], [8.546, 5.795, 5.602], [7.807, 3.163, 11.683], [6.48, 9.521, 12.371], [1.636, 7.568, 6.321], [7.702, 7.257, 12.384], [5.764, 4.244, 8.494], [7.668, 3.293, 10.078], [5.134, 1.868, 11.425], [8.265, 1.59, 6.43], [4.298, 8.21, 9.27], [0.45, 6.715, 10.6], [4.55, 2.985, 10.418], [7.696, 10.1, 10.136], [0.289, 7.352, 5.394], [3.415, 0.221, 6.255], [6.525, 4.486, 15.202], [3.213, 8.596, 10.416], [9.588, 9.929, 8.258], [7.719, 4.642, 12.341], [5.272, 0.49, 10.584], [9.679, 5.923, 11.158], [7.849, 1.303, 8.009], [10.303, 8.498, 8.308], [2.657, 5.803, 8.568], [1.428, 5.89, 9.626], [7.112, 9.356, 7.626], [8.732, 4.411, 6.421], [4.313, 8.902, 7.805], [8.168, 8.371, 5.393], [0.901, 1.659, 9.491], [2.909, 8.402, 13.337], [10.469, 8.055, 9.838], [4.19, 2.051, 7.945], [7.878, 3.098, 5.928], [7.829, 9.693, 18.857], [1.886, 2.32, 18.238], [1.021, 5.539, 20.576], [2.592, 5.81, 14.782], [1.004, 3.832, 24.247], [5.06, 6.796, 16.459], [4.506, 3.833, 24.247], [1.005, 9.082, 24.248], [9.757, 1.423, 22.238], [4.468, 0.194, 20.628], [4.347, 2.619, 19.898], [8.005, 9.08, 24.247], [9.489, 9.554, 15.766], [3.171, 6.096, 16.885], [6.289, 6.71, 20.028], [4.507, 9.081, 24.247], [2.911, 6.689, 20.139], [6.256, 9.398, 22.428], [6.254, 1.425, 22.238], [9.757, 9.398, 22.427], [2.151, 7.838, 16.178], [1.015, 7.968, 19.67], [1.07, 4.075, 18.862], [2.755, 7.931, 23.818], [4.502, 6.641, 24.185], [8.924, 4.58, 16.545], [9.756, 2.681, 23.82], [4.176, 4.247, 16.664], [4.506, 5.266, 22.717], [8.008, 3.832, 24.248], [8.008, 6.639, 24.188], [4.507, 1.391, 24.194], [9.868, 6.878, 20.18], [2.755, 4.15, 22.429], [4.589, 5.624, 20.598], [0.903, 0.322, 20.565], [9.756, 4.145, 22.425], [6.256, 2.681, 23.821], [9.756, 7.93, 23.819], [8.104, 5.505, 20.544], [1.006, 6.639, 24.192], [4.507, 0.019, 22.722], [2.75, 6.677, 22.234], [3.273, 7.718, 18.32], [1.006, 1.39, 24.193], [9.489, 0.346, 18.503], [8.069, 4.266, 18.695], [1.557, 8.888, 17.932], [2.758, 1.428, 22.239], [0.829, -0.094, 16.76], [9.783, 1.561, 20.164], [2.756, 2.683, 23.822], [0.971, 2.871, 20.48], [8.234, 8.033, 19.911], [2.616, 1.486, 19.979], [6.257, 4.148, 22.429], [6.257, 6.674, 22.236], [6.026, 1.724, 20.172], [7.805, 2.791, 20.042], [1.234, 5.002, 16.692], [2.729, 5.281, 18.687], [8.007, 0.016, 22.72], [1.005, 5.268, 22.718], [8.032, 0.265, 20.61], [7.997, 6.964, 16.265], [8.006, 1.389, 24.19], [1.007, 0.018, 22.721], [9.804, 5.661, 18.525], [8.008, 5.265, 22.718], [9.759, 6.674, 22.236], [6.256, 7.931, 23.818], [2.757, 9.402, 22.43], [0.514, 4.342, 13.644], [4.558, 8.12, 20.416], [8.591, 9.199, 14.021], [6.138, 8.237, 18.47], [2.907, -0.25, 18.716], [4.834, 9.497, 16.562], [5.683, 3.44, 16.198], [9.22, 1.019, 15.914], [9.836, 2.913, 18.402], [1.678, 7.426, 14.481], [7.664, 9.39, 16.762], [5.166, 1.972, 15.159], [6.721, 2.972, 17.584], [9.535, 6.227, 16.486], [1.62, 10.384, 13.622], [10.469, 1.513, 17.067], [6.017, 8.3, 16.382], [10.411, 6.618, 14.94], [4.572, 9.436, 19.158], [6.55, 5.5, 18.513], [0.778, 2.663, 15.739], [10.165, 8.081, 17.228], [3.032, 3.214, 14.295], [2.945, 0.578, 14.678], [1.725, 9.996, 11.832], [1.524, 4.058, 14.95], [6.08, 0.238, 18.78], [0.629, 9.1, 14.451]]}, "run_times": ["melt and quench of 2 cells with the learned potential PET-MAD, 64 runs (172 atoms): 2,129 to 6,232 s each on 4 vCPUs (AMD EPYC, Intel Xeon).", "r²SCAN relaxation, 128 runs (172 atoms): 163 to 1,168 s each on 16 vCPUs (AMD EPYC, Intel Xeon).", "HSE06 single point, 4 runs (172 atoms): 788 to 1,011 s each on 16 vCPUs (AMD EPYC)."]}